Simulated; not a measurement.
{"formula": "ThOTe", "space_group": "P4/nmm", "property": "large polarons", "method": {"name": "r²SCAN, by Fröhlich's model and Feynman's solution of it, from the band masses, the Born charges and the vibrations at Γ", "program": "dft", "known_error": "In our tests on six simple semiconductors and halides, the electrons' coupling lay within 20% of the value that follows from measurements in five (listed by Devreese, arXiv:cond-mat/0004497) and was half of it in CuCl (whose measured phonon we took from memory), and holes, edges of d or f bands and compounds of Pb, Bi or Po weren't tested."}, "notes": ["Spin–orbit coupling is left out. Where an edge is made of the levels of Th or Te, other than s levels, it can change that carrier's mass severalfold, and the other values change with the mass.", "Masses are in electron masses, at the polar phonons' energy from each band edge, and α is the Fröhlich coupling. The model leaves out short-range forces, which can trap a carrier whatever its α.", "The remaining notes are on the crystal's structure and ground state.", "With spin–orbit coupling a gap in r²SCAN is usually too narrow, so it needn't be nearer the real one than the gap without."], "caution": "Some of these results are doubtful; see the notes after them.", "values": {"electron_frohlich_coupling": 1.18, "electron_polaron_binding_meV": 42, "electron_polaron_mass_m_e": 0.62, "hole_frohlich_coupling": 1.13, "hole_polaron_binding_meV": 40, "hole_polaron_mass_m_e": 0.58, "mean_longitudinal_polar_phonon_meV": 34}, "structure": {"origin_choice": 2, "cell": {"a": 4.041, "c": 8.969}, "sites": [["Th", "2c", 0.25, 0.25, 0.1466], ["O", "2a", 0.75, 0.25, 0], ["Te", "2c", 0.25, 0.25, 0.6724]], "relaxed_in": "r²SCAN", "starting_structure": "a measured one from the Crystallography Open Database"}, "ground_state": {"method": "r²SCAN", "program": "dft", "energy_above_hull_meV_per_atom": 0, "magnetic_order": "none"}, "notes_on_the_results": {"notes": ["ε∞ is 8.15 and ε₀ is 22.2, and 1/ε∞ − 1/ε₀, as a mean over directions, is 0.0760. The longitudinal polar modes that screen most lie between 16 and 65 meV. One mean stands for them only roughly.", "Electrons, at Γ: the conductivity mass is 0.47, and α uses ⟨√m⟩² = 0.58. Summed over the polar modes, α is 1.18, and with a mean phonon of 35 meV the length √(ħ/2mω) is 13.7 Å. The polaron is bound by 41.9 meV, and its mass is 0.62. With the band's anisotropy, the coupling is taken to add to the polaron's mass as α = 1.51 would in a round band. By direction and band, the masses run from about 0.32 to 3.7 or more, so one mass stands for them only roughly.", "Holes, at Γ: the conductivity mass is 0.46, and α uses ⟨√m⟩² = 0.53, over 2 bands. Summed over the polar modes, α is 1.13, and with a mean phonon of 35 meV the length √(ħ/2mω) is 14.4 Å. The polaron is bound by 39.9 meV, and its mass is 0.58. With the band's anisotropy, the coupling is taken to add to the polaron's mass as α = 1.32 would in a round band. By direction and band, the masses run from about 0.17 to 1.4 or more, so one mass stands for them only roughly.", "With so narrow a calculated gap, ε∞ and a light band's mass can be far off, and the polarons' values with them.", "The remaining notes are on the crystal's structure and ground state.", "The crystal's relaxation moved far from the starting structure.", "Its volume ends 14% larger and its cell's c ends 19% longer than in the measured structure from which it began, which is beyond the usual error.", "At its size, the gap in r²SCAN is typically 20 to 40% too narrow, by our tests, and can be under half the real one."]}, "run_times": {"this_property": ["r²SCAN DFPT Γ-point phonons, permittivity and Born charges with their ground state (6 atoms, 144 k-points, 486-point k-mesh for the density and further k-points of its own for the field's response): 37 s on 16 vCPUs (AMD EPYC).", "r²SCAN single point with band energies (6 atoms, 64 k-points, bands at 49 k-points): 12 s on 4 vCPUs (AMD EPYC).", "Together these used 11 vCPU-minutes."]}}